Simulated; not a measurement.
{"formula": "Ca2InRuO6", "space_group": "P2_1/c", "property": "electric field gradients and quadrupole couplings", "method": {"name": "r²SCAN", "program": "dft", "known_error": "In our tests on 74 crystals, none a known magnet or with a U, 83 quadrupole couplings lay typically 10% from the measured ones, but small ones can be far off, and in four salts with nearly degenerate d orbitals Fe's Mössbauer splittings were mostly 1.6 to 3 times too large."}, "notes": ["The gradients are for atoms at rest. Vzz is the tensor's principal value of largest size. A coupling is the size of eQVzz/h, for the isotope's tabulated quadrupole moment Q (Stone, IAEA, INDC(NDS)-0833, 2021). A site's number counts its element's sites in the structure's order.", "Spin–orbit coupling is left out, which can move the gradients at and beside In. In our tests it moved some heavy elements' by next to nothing, and Bi's in Bi₂Se₃ by over half.", "The remaining notes are on the crystal's structure and ground state.", "r²SCAN can choose the wrong magnetic order, or give one to a crystal that really has none."], "caution": "The crystal's structure or ground state is in some doubt; see the notes after the results.", "values": {"sites": {"Ca": {"Vzz_1e21_V_per_m2": -2.52, "asymmetry": 0.36, "isotope": "43Ca", "quadrupole_coupling_size_MHz": 2.49, "highest_NQR_line_MHz": 0.526}, "In": {"Vzz_1e21_V_per_m2": -2.28, "asymmetry": 0.5, "Vzz_axis": "at 36° to its shortest bond (to O)", "isotope": "115In", "quadrupole_coupling_size_MHz": 42.6, "highest_NQR_line_MHz": 6.96}, "Ru": {"Vzz_1e21_V_per_m2": -0.99, "asymmetry": 0.76, "isotope": "101Ru", "quadrupole_coupling_size_MHz": 11.1, "highest_NQR_line_MHz": 3.05}, "O1": {"Vzz_1e21_V_per_m2": 8.57, "asymmetry": 0.2, "isotope": "17O", "quadrupole_coupling_size_MHz": 5.3, "highest_NQR_line_MHz": 1.58}, "O2": {"Vzz_1e21_V_per_m2": 8.39, "asymmetry": 0.04, "isotope": "17O", "quadrupole_coupling_size_MHz": 5.19, "highest_NQR_line_MHz": 1.56}, "O3": {"Vzz_1e21_V_per_m2": 8.32, "asymmetry": 0.03, "isotope": "17O", "quadrupole_coupling_size_MHz": 5.15, "highest_NQR_line_MHz": 1.55}}}, "structure": {"cell": {"a": 5.462, "b": 5.677, "c": 9.534, "beta": 124.8}, "sites": [["Ca", "4e", 0.2644, 0.0587, 0.7486], ["In", "2a", 0, 0, 0], ["Ru", "2d", 0.5, 0, 0.5], ["O", "4e", 0.1575, 0.039, 0.2628], ["O", "4e", 0.2611, 0.6884, 0.0516], ["O", "4e", 0.3756, 0.2138, 0.0585]], "relaxed_in": "r²SCAN", "starting_structure": "a calculated one from the Alexandria database"}, "ground_state": {"method": "r²SCAN", "program": "dft", "energy_above_hull_meV_per_atom": 0, "magnetic_order": "antiferromagnetic"}, "notes_on_the_results": {"notes": ["By Löwdin's projections, In's p orbital along the axis of Vzz holds 0.44 electrons, and the two across it 0.42 each on average. These counts move charge from anions to cations, so they compare only between sites with like neighbours, and to about 0.03 electron. In our tests an imbalance of under 0.2 electron followed the gradient poorly.", "The gradients are those of the magnetic state, whose order, uneven filling of the orbitals or slight distortion can give a site a gradient or an asymmetry that the structure's symmetry forbids. Where it makes a site's atoms differ, the largest is given. Vzz runs from −0.99 to −0.96 at Ru. An NQR line leaves out the hyperfine field of that order, which would split it.", "The remaining notes are on the crystal's structure and ground state.", "Without a U, the gap in r²SCAN of a compound with moments on an open d shell can be several times too narrow.", "The ground state leaves out spin–orbit coupling, which is strong on Ru, and can change or remove the moments, and with them the order and any gap."]}, "run_times": {"this_property": ["r²SCAN single point with electric field gradients (40 atoms, 96 k-points, spin-polarised): 61 s on 16 vCPUs (AMD EPYC).", "r²SCAN single point (40 atoms, 96 k-points, spin-polarised): 78 s on 16 vCPUs (AMD EPYC).", "Together these used 37 vCPU-minutes."]}}